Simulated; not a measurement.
{"formula": "NaBiPd2F8", "space_group": "I422", "property": "orbital make-up of the electronic states", "method": {"name": "r²SCAN, with Löwdin's projections of the states", "program": "our DFT code", "known_error": "In our tests on 61 crystals, our DFT code and VASP agreed within 0.05 eV on a centre and 1 point on a share nine times in ten, but another choice of orbitals often changes a share by 10 to 60% of itself, and typically moves a centre by 0.1 eV, or by 0.3 for an early metal's d and 0.7 for a metal's p."}, "notes": ["Our DFT code projects the states on free atoms' orbitals, made orthogonal by Löwdin's method, and our own script averages over energy, so counts and shares are approximate.", "A shell's centre is the mean energy of the middle 80% of its filled states, over all its element's atoms, and its marks are the means around their 10% and 90% points. Its count includes its share of the bonds, so a formally empty shell has one too.", "What a shell has below the lowest energy that is counted, as in the 2s bands of N, O and F, is left out, so its count can be short.", "Energies are from the valence-band top, and states are counted down to −12 eV, or −17 for Bi 6s. A shell may have gaps between its marks, so its centre is a mean and needn't be a level. Weight in a distant band can pull a mark far out, and the centre too.", "The shares of the highest filled and the lowest empty state are means over any states that are degenerate with them. Those within 0.3 eV can differ, since a flatter band nearby can outweigh that state.", "The rest of the states lies in shells that aren't named, such as most elements' outer s, or in no orbital, as between the atoms. Most metals' empty p shells aren't projected on, so their neighbours' counts and shares take in part of that weight.", "These states are calculated without spin–orbit coupling, which would split Bi 6p.", "The remaining notes are on the crystal's structure and ground state.", "Without spin–orbit coupling, the gap in r²SCAN of a compound of Pb, Bi or Po can be far wider than the real one, as it is in PbTe and Bi₂Te₃.", "With spin–orbit coupling a gap in r²SCAN is usually too narrow, so it needn't be nearer the real one than the gap without."], "values": {"filled_shells": {"Bi 6s": {"electrons_per_atom": 1.9, "centre_eV": -8.84, "lower_mark_eV": -10.6, "upper_mark_eV": -2.6}, "Bi 6p": {"electrons_per_atom": 0.9, "centre_eV": -5.88, "lower_mark_eV": -6.8, "upper_mark_eV": -2.8}, "Pd 4d": {"electrons_per_atom": 8.4, "centre_eV": -1.33, "lower_mark_eV": -5.6, "upper_mark_eV": -0.1}, "F 2p": {"electrons_per_atom": 5.6, "centre_eV": -4.59, "lower_mark_eV": -6.2, "upper_mark_eV": -2.7}}, "shares_within_0.3_eV_of_the_valence_band_top_percent": {"Pd 4d": 79, "F 2p": 14, "the rest": 7}, "shares_within_0.3_eV_of_the_conduction_band_bottom_percent": {"Pd 4d": 64, "F 2p": 25, "Bi 6p": 4, "the rest": 6}, "shares_of_the_highest_filled_state_percent": {"Pd 4d": 76, "F 2p": 18, "the rest": 6}, "shares_of_the_lowest_empty_state_percent": {"Pd 4d": 65, "F 2p": 22, "Bi 6p": 6, "the rest": 7}}, "structure": {"cell": {"a": 5.578, "c": 10.611}, "sites": [["Na", "2a", 0, 0, 0], ["Bi", "2b", 0, 0, 0.5], ["Pd", "4d", 0, 0.5, 0.25], ["F", "16k", 0.1718, 0.3196, 0.6158]], "relaxed_in": "r²SCAN", "starting_structure": "a calculated one, made by putting other elements into a structure from the Materials Project or the Crystallography Open Database and relaxing it with the learned potential PET-OMat"}, "ground_state": {"method": "r²SCAN", "program": "our DFT code", "energy_above_hull_meV_per_atom": 16, "magnetic_order": "none"}, "run_times": {"this_property": ["Our DFT code, r²SCAN single point with density of states (12 atoms, 5×5×5 k-mesh, 11×11×11 k-mesh for the density of states): 13 s on 16 vCPUs (AMD EPYC)."]}}